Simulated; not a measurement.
{"formula": "Ca3RhN3", "space_group": "Cmcm", "property": "electric field gradients and quadrupole couplings", "method": {"name": "r²SCAN", "program": "dft", "known_error": "In our tests on 74 crystals, 83 quadrupole couplings of various elements lay typically 10% from the measured ones, and within 25% four times in five, though small ones can be far off."}, "notes": ["The gradients are for atoms at rest. Vzz is the tensor's principal value of largest size. A coupling is the size of eQVzz/h, for the isotope's tabulated quadrupole moment Q (Stone, IAEA, INDC(NDS)-0833, 2021). A site's number counts its element's sites in the structure's order."], "caution": "Some of these results are doubtful; see the notes after them.", "structure": {"cell": {"a": 8.49, "b": 10.347, "c": 4.955}, "sites": [["Ca", "4c", 0, 0.1066, 0.25], ["Ca", "8g", 0.2153, 0.3842, 0.25], ["Rh", "4c", 0, 0.6957, 0.25], ["N", "4c", 0, 0.8798, 0.25], ["N", "8g", 0.2052, 0.6213, 0.25]], "relaxed_in": "r²SCAN", "starting_structure": "a calculated one from the Open Quantum Materials Database"}, "values": {"sites": {"Ca1": {"Vzz_1e21_V_per_m2": -4.49, "asymmetry": 0.59, "isotope": "43Ca", "quadrupole_coupling_size_MHz": 4.43, "highest_NQR_line_MHz": 0.916}, "Ca2": {"Vzz_1e21_V_per_m2": -4.66, "asymmetry": 0.52, "isotope": "43Ca", "quadrupole_coupling_size_MHz": 4.6, "highest_NQR_line_MHz": 0.957}, "Rh": {"Vzz_1e21_V_per_m2": -19.7, "asymmetry": 0.65}, "N1": {"Vzz_1e21_V_per_m2": -4.8, "asymmetry": 0.8, "Vzz_axis": "along c", "isotope": "14N", "quadrupole_coupling_size_MHz": 2.37, "highest_NQR_line_MHz": 2.25}, "N2": {"Vzz_1e21_V_per_m2": -5.69, "asymmetry": 0.54, "Vzz_axis": "along c", "isotope": "14N", "quadrupole_coupling_size_MHz": 2.81, "highest_NQR_line_MHz": 2.48}}}, "ground_state": {"method": "r²SCAN", "program": "dft", "energy_above_hull_meV_per_atom": 11, "magnetic_order": "none"}, "notes_on_the_results": {"notes": ["By Löwdin's projections, N1's p orbital along the axis of Vzz holds 1.56 electrons, and the two across it 1.32 each on average; N2's p orbital along the axis of Vzz holds 1.58 electrons, and the two across it 1.32 each on average. These counts move charge from anions to cations, so they compare only between sites with like neighbours, and to about 0.03 electron. In our tests such counts followed large changes of a gradient, but not always those of about 10%.", "At Ca1, Ca2 and Rh, a coarser mesh of k-points may change the gradient by up to a quarter, or by 0.04 × 10²¹ V/m² where it is small."]}, "run_times": {"this_property": ["r²SCAN single point with electric field gradients, 2 runs (14 atoms): 8 s (432 k-points) and 14 s (840 k-points) on 16 vCPUs (AMD EPYC).", "r²SCAN single point (14 atoms, 432 k-points): 10 s on 16 vCPUs (AMD EPYC).", "Together these used 8.5 vCPU-minutes."]}}